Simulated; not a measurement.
{"formula": "SrGa2PaI8", "space_group": "P2/m", "property": "relaxed structure and formation energy", "method": {"name": "r²SCAN+rVV10", "program": "dft", "known_error": "On compounds of Pa to Cm in our tests, with or without rVV10, it missed over 50 measured formation enthalpies by 0.07 to 0.08 eV per atom and 147 volumes by 2.2% on average. Its competing phases and elements may have used any of our builds. Put on one zero, their energies agreed within 0.13 meV per atom in nine of ten, but about one magnetic run in fifty ended in another state."}, "notes": ["The values with spin–orbit coupling rest on a further run, with no atom moved and the spins started along c. All the others leave it out. With Pa to Cm we haven't tested the coupling's effect on the formation energy against measurement, and it can differ much between functionals and between programs.", "The hull is built from a list of measured and predicted phases of these elements, in the same method. Most of those were relaxed by a learned potential and then loosely by DFT, which in a few left the potential's cell as it was.", "In our tests the cohesive energies of Th to Cm missed by up to 1 eV per atom.", "A label such as I1 counts that element's sites, in the structure's order.", "Our list of phases has no other structure of this formula, so none was compared.", "Few compounds of Pa have been made, so a missing competing phase is likelier than usual.", "A partly filled 5f shell has several states in r²SCAN, and a calculation can end in one that is up to 0.1 eV per atom above the lowest, with another gap and another ranking of the magnetic orders.", "The moments on protactinium are the spins alone, without the orbital moment, which opposes the spin and is usually as large or larger. The real moments on protactinium, and their order, may be quite different, or they may vanish.", "Protactinium has no stable isotope, so this crystal is radioactive.", "With spin–orbit coupling a gap in r²SCAN+rVV10 is usually too narrow, so it needn't be nearer the real one than the gap without.", "r²SCAN+rVV10 can choose the wrong magnetic order, or give one to a crystal that really has none."], "caution": "Some of these results are doubtful; see the notes after them.", "structure": {"cell": {"a": 7.214, "b": 9.284, "c": 7.724, "beta": 91.23}, "sites": [["Sr", "1a", 0, 0, 0], ["Ga", "2l", 0.5, 0.2387, 0.5], ["Pa", "1b", 0, 0.5, 0], ["I", "2m", 0.2536, 0, 0.3495], ["I", "2n", 0.2265, 0.5, 0.3282], ["I", "4o", 0.2521, 0.2666, 0.8517]], "relaxed_in": "r²SCAN+rVV10", "before_relaxation": {"source": "a calculated one from the Alexandria database", "space_group": "P2/m", "cell": {"a": 7.448, "b": 9.516, "c": 7.92, "beta": 91.98}, "sites": [["Sr", "1a", 0, 0, 0], ["Ga", "2l", 0.5, 0.2372, 0.5], ["Pa", "1b", 0, 0.5, 0], ["I", "2m", 0.2638, 0, 0.3396], ["I", "2n", 0.2326, 0.5, 0.3163], ["I", "4o", 0.2356, 0.2686, 0.8497]]}}, "values": {"formation_energy_eV_per_atom": -1.014, "energy_above_hull_meV_per_atom": 74, "cohesive_energy_eV_per_atom": 3.22, "band_gap_eV": 1.03, "gap_is_direct": true, "least_direct_gap_eV": 1.03, "density_g_per_cm3": 4.73, "volume_Å3_per_atom": 43.1, "magnetic_order": "ferromagnetic", "kind_of_order_is_decided_in_this_method": false, "net_moment_μB_per_formula_unit": 1.0, "formation_energy_with_spin_orbit_eV_per_atom": -0.999, "band_gap_with_spin_orbit_eV": 0.81, "dimensions_of_bonding": 3, "is_polar": false, "nearest_neighbours_Å": {"Pa–I": 2.99, "Ga–I": 3.06, "Sr–I": 3.23}, "neighbours": {"Sr": "6 I (2 at 3.23 and 4 at 3.29 Å) [SrI₆ octahedron, angles 82 to 98°]", "Ga": "6 I (2 at 3.06, 2 at 3.29 and 2 at 3.38 Å) [GaI₆ octahedron, uneven bonds, angles 87 to 94°]", "Pa": "6 I (2 at 2.99 and 4 at 3.07 Å) [PaI₆ octahedron]", "I1": "2 Ga at 3.06 Å and 1 Sr at 3.23 Å", "I2": "1 Pa at 2.99 Å and 2 Ga at 3.38 Å", "I3": "1 Pa at 3.07 Å, 1 Sr at 3.29 Å and 1 Ga at 3.29 Å"}, "lowest_mixture_of_other_formulas": [{"formula": "SrGa2I6", "space_group": "R3", "share_of_atoms": 0.375, "formation_energy_eV_per_atom": -1.002, "structure_is_from": "OQMD"}, {"formula": "SrPaI6", "space_group": "C2/c", "share_of_atoms": 0.333, "formation_energy_eV_per_atom": -1.435, "structure_is_by_analogy": true}, {"formula": "PaI4", "space_group": "P2_1/c", "share_of_atoms": 0.208, "formation_energy_eV_per_atom": -1.122, "structure_is_by_analogy": true}, {"formula": "Ga", "share_of_atoms": 0.083}], "energy_above_that_mixture_meV_per_atom": 74}, "notes_on_the_results": {"notes": ["DFT reaches this structure both by itself and after a learned potential has taken the relaxation's first steps. No distortion of lower symmetry was looked for, except any that an order of spins or orbitals brings, so the crystal may be unstable against one.", "Another state ties with parallel spins, which are shown by convention.", "Through its 6 I, Sr shares edges with 2 Pa, and corners with 8 Ga. Through its 6 I, Ga shares edges with 2 Ga, and corners with 4 Sr and 4 Pa. Through its 6 I, Pa shares edges with 2 Sr, and corners with 8 Ga.", "The formation energy is relative to fcc Sr (ferromagnetic in r²SCAN+rVV10, unlike the real metal; the moments lower that metal by about 8 meV per Sr atom), α-Ga, tetragonal Pa and solid I₂.", "The magnetic order is undecided, since the lowest states are too close to rank with confidence. The spins lie 7.2 Å or more apart and hardly couple, so they would be paramagnetic at all but the lowest temperatures.", "The gap depends on the order: in r²SCAN+rVV10 and on the same k-points, another state, with opposed spins and no net moment, has a gap that is 0.07 eV wider.", "The band gap is direct, at the zone-boundary point k = (0.5, 0.5, −0.5). Both edges of the gap belong to the majority spin. The valence bands are as high at the zone-boundary point k = (0, 0.5, 0.5), to within 0.01 eV. r²SCAN puts the filled 5f levels of protactinium too high and the empty ones too low, so the real gap may be much wider than r²SCAN's, as it was by 1.5 to 2 eV in our tests of three dioxides. Here k is in the reciprocal axes of the conventional cell."]}, "run_times": {"relaxation_and_ground_state": ["The learned potential PET-MAD, first guess at the structure, which DFT may not use (12 atoms): 14 s on 4 vCPUs (AMD EPYC).", "r²SCAN+rVV10 single point, 8 runs (spin-polarised): from 14 s to 35 s (both of those: 24 atoms, 8 k-points, light settings) on 16 vCPUs (Intel Xeon), summing to 2.6 min.", "r²SCAN+rVV10 single point, 4 runs (12 atoms, 16 k-points): from 17 s (light settings) to 49 s (spin-polarised) on 4 vCPUs (Intel Xeon), summing to 2.2 min.", "r²SCAN+rVV10 relaxation, 5 runs (spin-polarised): from 26 s (12 atoms, 12 k-points, 6 steps) to 88 s (24 atoms, 45 k-points, 2 steps) on 16 vCPUs (Intel Xeon), summing to 3.8 min.", "r²SCAN+rVV10 single point with band energies, 3 runs (12 atoms, spin-polarised): from 31 s (16 k-points, bands at 19 k-points) to 74 s (90 k-points, bands at 59 k-points) on 16 vCPUs (Intel Xeon), summing to 3.0 min.", "r²SCAN+rVV10+SOC single point with band energies, 2 runs (12 atoms, 16 k-points): 37 s (with a search for the band edges over many further k-points) and 63 s (bands at 19 k-points) on 16 vCPUs (Intel Xeon).", "Together these used 3.1 vCPU-hours."]}}